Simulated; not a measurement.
{"property": "formation energy and charge levels of a defect in a 2D semiconductor or insulator", "host": "monolayer WS₂ (2H) under 2% biaxial tension", "formula": "WS2", "defect": "a vacancy on a site of S", "symbol": "v_S", "series": ["Atoms on a site of S, in monolayer WS₂ under 2% biaxial tension, with what is put in changing", "v_S in monolayer WS₂, with the biaxial strain changing"], "method": "Plane-wave PAW DFT in our DFT code, on a free-standing monolayer that repeats only in its plane, with no symmetry and no vibrations. r²SCAN+rVV10 made 53 rough relaxations in a cell of 48 sites at one k-point, from different sites, remade bonds, random moves and net spins, and from the lowest neutral shapes among 120 relaxations in the learned potential PET-MAD and in another. r²SCAN+rVV10 relaxed the lowest few at each charge in the main cell of 108 sites at Γ, and HSE06, which has no dispersion here, relaxed the lowest few of those, and each charge's shape at the next. r²SCAN+rVV10 also tried HSE06's lowest. rev-vdW-DF2 relaxed only r²SCAN+rVV10's lowest, or failing that HSE06's. Each of these three functionals has its own lattice, which is strained and held. Forces were brought under 0.025 eV/Å. The charges from −2 to +2 were tried. The screened hybrid is a single point on HSE06's structure. It is r²SCAN with a share of exact exchange that follows the sheet's calculated screening, from 6% at short range to 100% at long range. Spin–orbit coupling is only in the values that name it, which are single points with any moment along the normal. Each listed charge's lowest state in the main cell was tested by our DFT code's search for lower electronic states. A charged cell is corrected to a lone defect by our own form of the dielectric-slab correction (after Komsa and others, Phys. Rev. X 4, 031044), with r²SCAN+rVV10's static polarisabilities and the far atoms' potentials.", "lab_check_and_known_error": "This kind missed its lab check for levels, sites and ionisation energies, and passed it for the type of doping. The levels were measured by tunnelling in Mo and W dichalcogenides on substrates, while these sheets are free, and are themselves uncertain by 0.1 to 0.35 eV. With spin–orbit shifts added, HSE06's one-electron levels missed 21 measured depths by 0.30 eV on average (14% of the gap, against a mark of 10%), mostly by being shallower, and ordered 87% of clearly different pairs rightly. Its charge transition levels missed 12 by 0.29 eV (15%), the screened hybrid's by 0.27 (14%), and both ordered only 55% rightly. HSE06 had the measured type of doping in 24 of 26 cases, and the site, shape or spin in 10 of 14, some of them measured on thicker crystals, and two hosts' ionisation energies missed by 3% on average. Before doubtful measurements were set aside those were 25 of 29, 10 of 15 and, for three hosts, 6%. No formation energy was checked against a measurement. In r²SCAN+rVV10, and mostly in Mo and W dichalcogenides, a cell about twice as large moved formation energies and levels by 0.02 eV on average (under 1% of the mean energy or gap), though a shallow carrier's can move by 0.2. In that functional VASP repeated 49 formation energies to 0.02 eV on average (0.7% of their mean size), and 99 levels to under 0.01 eV (0.3% of the gap). In 59 cases from across this kind, a search with three times the starts found an HSE06 state that was over 0.1 eV lower (4% of a typical gap) at 10 of 195 charges, by up to 0.85 eV, though at none in a Mo or W dichalcogenide.", "definitions": "A defect counts as named while its guests stay near their sites and no other atom leaves its own by most of a bond. Other defects of the same atoms, such as swaps, weren't searched in full. Charge transition levels are thermodynamic, between the lowest shapes and spins found at each charge, and include the weakly screened energy of charging a sheet in vacuum. Of the band gaps, only the screened hybrid's and G₀W₀'s have that energy too, so a level just beyond another method's edge (a negative depth) can be inside a free sheet's gap. The screened hybrid's depths can be a few tenths of an eV too large, as its gap is mostly wider than G₀W₀'s and lacks spin–orbit coupling. A substrate or a dielectric would narrow the gap, and make donors and acceptors shallower. A carrier spreads over the cell if its mean weight on the outer half of the atoms is over 60% of that on all. A charge that is only such a carrier isn't counted, and a method that doesn't hold a charge has no value for its levels. A defect that is positive at mid-gap acts as a donor, and one that is negative as an acceptor, while a neutral one may still be a deep trap. There two charges are given where a level lies within 0.1 eV, and a neutral defect's spread carrier counts as given up. The screening length is 2π times the in-plane polarisability. One-electron levels are Kohn–Sham eigenvalues above that method's valence band, aligned by the far atoms with no charge correction. They're among the ten bands on either side of the last filled one, less those that spread over the cell. Without spin or spin–orbit coupling each holds two electrons. HSE06's solid reservoirs have r²SCAN+rVV10's cells, which are scaled to its own minimum unless they hold layers, chains or molecules. In a limit that is rich in one of the host's elements, the monolayer sets the other's, and no further compound is considered. A method in which the monolayer is unstable against its elements has no such limits. Heights count from the bent sheet, and nearest atoms are in Å from the defect's middle, with z along the normal. Moments are Hirshfeld's. A small v is a vacancy.", "notes": ["At the charge +2, r²SCAN+rVV10 didn't hold a further hole at the defect.", "At the charge +1, r²SCAN+rVV10 didn't hold a further hole at the defect.", "In HSE06 the level to the charge -2 lies well inside the conduction band, and isn't listed.", "In HSE06 the charge -1 is stable over less than 0.15 eV, which is within the method's error."], "host_values": {"lattice_constants_Å": {"HSE06": [3.222], "r²SCAN+rVV10": [3.233], "rev-vdW-DF2": [3.237]}, "bonds_in_HSE06_Å": {"W–S": [2.41]}, "band_gap_eV": {"HSE06": 1.87, "screened hybrid": 2.42, "r²SCAN+rVV10": 1.47, "rev-vdW-DF2": 1.45, "r²SCAN+rVV10 with spin–orbit coupling": 1.43}, "valence_band_from_the_vacuum_eV": {"HSE06": -6.02, "screened hybrid": -6.32, "r²SCAN+rVV10": -5.82, "rev-vdW-DF2": -5.87, "r²SCAN+rVV10 with spin–orbit coupling": -5.79}, "static_screening_length_in_r²SCAN+rVV10_Å": 39.2, "formation_energy_eV_per_formula_unit": {"HSE06": -2.7, "r²SCAN+rVV10": -2.51, "rev-vdW-DF2": -2.45}}, "formation_energy_when_neutral_eV": {"from α-S": {"HSE06": 3.41, "r²SCAN+rVV10": 3.44, "rev-vdW-DF2": 3.27}, "W-rich": {"HSE06": 2.06, "r²SCAN+rVV10": 2.19, "rev-vdW-DF2": 2.04}, "S-rich": {"HSE06": 3.41, "r²SCAN+rVV10": 3.44, "rev-vdW-DF2": 3.27}}, "charge_with_the_Fermi_level_at_mid_gap": {"HSE06": "0", "screened hybrid": "0", "r²SCAN+rVV10": "0", "rev-vdW-DF2": "0"}, "charges_stable_within_the_gap": {"HSE06": [0, -1], "screened hybrid": [0, -1]}, "charge_transition_levels": [{"transition": "(0/-1)", "from_the_vacuum_eV": {"HSE06": -4.28, "screened hybrid": -4.3, "r²SCAN+rVV10": -4.3, "rev-vdW-DF2": -4.3, "r²SCAN+rVV10 with spin–orbit coupling": -4.29}, "above_the_valence_band_eV": {"HSE06": 1.75, "screened hybrid": 2.02, "r²SCAN+rVV10": 1.52, "rev-vdW-DF2": 1.57, "r²SCAN+rVV10 with spin–orbit coupling": 1.5}, "below_the_conduction_band_eV": {"HSE06": 0.13, "screened hybrid": 0.4, "r²SCAN+rVV10": -0.05, "rev-vdW-DF2": -0.12, "r²SCAN+rVV10 with spin–orbit coupling": -0.07}}], "agreement_of_the_methods": "HSE06, r²SCAN+rVV10 and rev-vdW-DF2 agree on the sign of the formation energy from the elements, and span 0.17 eV, or 5% of the largest. HSE06, screened hybrid, r²SCAN+rVV10 and rev-vdW-DF2 agree on its charge at mid-gap. From the vacuum, the 4 functionals' (0/-1) levels span 0.02 eV, or 1% of HSE06's gap.", "states": [{"charge": 0, "method": "HSE06", "net_spin_μB": 0, "structure": "A site of S is empty, and around it W–W is 3.09 Å, against 3.22 Å in the perfect sheet.", "one_electron_levels_in_the_gap_eV": {"HSE06": ["1.73 (×2): empty, 71% on W, 29% on S"], "r²SCAN+rVV10 with spin–orbit coupling": ["1.17 (×2): empty", "1.33 (×2): empty"]}, "nearest_atoms": ["W 0.00 -1.79 -0.09", "W -1.55 0.89 -0.09", "W 1.55 0.89 -0.09", "S -1.56 2.71 1.49", "S 1.57 -2.71 1.49", "S 1.56 2.71 1.49", "S -1.57 -2.71 1.49", "S 3.13 0.00 1.49", "S -3.13 0.00 1.49", "S 0.00 0.00 -1.66"]}, {"charge": -1, "method": "HSE06", "net_spin_μB": 1, "structure": "A site of S is empty, and around it W–W is 3.08 (×2) and 3.23 Å, against 3.22 Å in the perfect sheet.", "largest_moments_μB": ["W 0.49", "W 0.47", "W -0.12", "W -0.06"], "one_electron_levels_in_the_gap_eV": {"HSE06": ["1.03: up, filled, 70% on W, 30% on S", "0.16: down, filled, 64% on W, 36% on S"], "r²SCAN+rVV10 with spin–orbit coupling": ["0.12: filled", "1.04: filled"]}, "charge_correction_eV": 0.76, "nearest_atoms": ["W 0.01 -1.75 -0.07", "W 1.61 0.86 -0.13", "W -1.62 0.87 -0.13", "S -1.57 -2.69 1.49", "S 1.58 2.69 1.46", "S 1.58 -2.69 1.49", "S -1.58 2.69 1.46", "S -3.16 -0.01 1.48", "S 3.16 -0.01 1.48", "S 0.00 0.02 -1.67"]}], "run_times": ["r²SCAN+rVV10 single point in our DFT code (48 atoms): 14 s on 4 vCPUs (AMD EPYC).", "r²SCAN+rVV10 rough relaxations of the search, up to eight in turn, in our DFT code, 14 runs (47 atoms): 15 to 2,237 s each on 4 vCPUs (AMD EPYC, Intel Xeon).", "relaxations with a learned potential, and not DFT (47 atoms): 8 s on one shared H100.", "relaxations with the learned potential PET-MAD, and not DFT (47 atoms): 58 s on 16 vCPUs (Intel Xeon).", "r²SCAN+rVV10 single point in our DFT code, 5 runs (107 to 108 atoms): 24 to 198 s each on 16 vCPUs (AMD EPYC, AMD EPYC 9755, Intel Xeon, Intel Xeon 6975P-C).", "r²SCAN+rVV10 relaxation in our DFT code, 6 runs (107 atoms): 39 to 168 s each on 16 vCPUs (AMD EPYC, Intel Xeon, Intel Xeon 6975P-C).", "HSE06 single point in our DFT code (108 atoms): 12 s on one H200.", "HSE06 relaxation in our DFT code, 2 runs (107 atoms): 221 to 323 s each on 16 vCPUs (Intel Xeon).", "HSE06 relaxation in our DFT code, 4 runs (107 atoms): 15 to 31 s each on one H100.", "HSE06 search for a lower electronic state in our DFT code, 2 runs (107 atoms): 2,083 to 2,539 s each on 16 vCPUs (AMD EPYC 9755, Intel Xeon).", "r²SCAN+rVV10 search for a lower electronic state in our DFT code, 4 runs (107 atoms): 328 to 722 s each on 16 vCPUs (AMD EPYC, Intel Xeon).", "screened hybrid single point in our DFT code (108 atoms): 218 s on 32 vCPUs (AMD EPYC).", "screened hybrid single point with a search for a lower electronic state in our DFT code, 3 runs (107 atoms): 31 to 88 s each on one H100.", "rev-vdW-DF2 single point in our DFT code (108 atoms): 20 s on 16 vCPUs (AMD EPYC).", "rev-vdW-DF2 relaxation with a search for a lower electronic state in our DFT code, 3 runs (107 atoms): 73 to 354 s each on 16 vCPUs (Intel Xeon, Intel Xeon 6975P-C).", "r²SCAN+rVV10 spin–orbit single point in our DFT code (108 atoms): 127 s on 32 vCPUs (Intel Xeon).", "r²SCAN+rVV10 spin–orbit single point with a search for a lower electronic state in our DFT code, 3 runs (107 atoms): 19 to 43 s each on one H100.", "HSE06 search for a lower electronic state in our DFT code, 2 runs (107 atoms): 30 to 111 s each on one H100."]}